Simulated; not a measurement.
{"material": "MoNi₃ on AlGaAs₂(110)", "family": "metallic compounds on III–V and II–VI semiconductors", "design": {"semiconductor": "AlGaAs2", "face": "(110)", "contact": "MoNi3"}, "name": "MoNi₃ on AlGaAs₂(110)", "semiconductor": "AlGaAs2", "semiconductor_face": "(110)", "contact": "MoNi3", "contact_structure": "relaxed from COD 1522820", "contact_space_group": "Pmmn", "spin": "none, so any magnetic order is left out", "terminating_element": null, "segregated_element": null, "method": "Periodic cells of alternating semiconductor and contact, each with two interfaces and its own orientation of the contact, which takes the strain. The learned potential PET-MAD chose each cell's endings and arrangement. Our DFT code then relaxed all but the semiconductor's middle in r²SCAN (PAW, 480 eV). A barrier joins r²SCAN's Fermi level to the bulk's HSE06 band edges through the electrostatic potential in that middle, with spin–orbit coupling in the valence edge. It and the interface energy are means of the cell's two interfaces. The interface energy is against the bulk semiconductor and the strained contact, whose strain energy is the learned potential's, at the chemical potentials given, and against the pure element for any added atoms. A relaxation has settled once its forces are under 0.12 eV/Å and the next step promises under 0.03 eV, or once they are under 0.35 eV/Å and two steps have gained under 0.03 eV.", "check_against_measurements": {"summary": "This method failed its comparison with measurements on such contacts. Against 47 published barriers of cleanly laid contacts on III–V crystals, nearly all pure metals and two on an antimony-covered face, it was 0.30 eV off (root mean square), and 0.19 eV too low on average. The difference between two contacts on one crystal was 0.22 eV off, which is worse than the 0.17 eV of predicting none, though the difference between two semiconductors under one metal did beat that. These compounds, the ordered alloys and interface energies are unchecked. So these values are this method's, and aren't known to be a real contact's.", "properties": {}}, "notes": ["arsenic's chemical potential is against its layers as r²SCAN relaxed them, which lie much further apart than in grey arsenic", "every interface is clean and at 0 K; the search lets the outer 3 to 4 Å of each crystal mix, which for a reactive metal can take up most or all of the contact, as that may be only 11 Å thick", "the search is short and can miss the lowest arrangement, and the barriers have no image lowering or band bending", "the k-mesh is shifted to leave out the zone's centre, so states at a band's very edge aren't sampled; a negative barrier means that the Fermi level lies in the band, and its size is rough", "VASP supplied the band edges' small steps from the k-mesh to the true extrema, and the spin–orbit shift", "AlGaAs₂ is an ordered crystal, which stands for the alloy with equal parts", "a parent compound's calculated gap is 0.2 to 0.4 eV too narrow, so this crystal's is probably narrower than the real alloy's"], "caution": "Some of these results are doubtful; see the notes after them.", "electron_barrier_eV": 0.8, "hole_barrier_eV": 0.94, "hse06_band_gap_eV": 1.74, "interface_energy_J_per_m2": 0.85, "values_are": "means over the cells", "cells_without_a_result": 0, "barrier_standard_error_eV": 0.08, "barrier_standard_error_is": "from the 0.14 eV by which such a contact's cells usually scatter", "chemical_potentials_against_the_elements_eV": {"Al": -0.71, "Ga": -0.71, "As": -0.36, "Mo": -0.11, "Ni": -0.04}, "cells": [{"contact_face": "(110)", "contact_strains_percent": [4.7, 0.7], "area_angstrom2": 91.0, "formula": "Al28As52Ga24Mo24Ni89", "electron_barrier_eV": 0.84, "hole_barrier_eV": 0.9, "interface_energy_J_per_m2": 0.74, "k_mesh": [4, 2, 1], "largest_force_eV_per_angstrom": 0.044, "relaxation_settled": true, "thickest_mixed_layer_angstrom": 0.0, "contact_atoms": 113, "contact_atoms_over_3.6_angstrom_from_the_semiconductors": 66, "structure_from_the_learned_potential": {"lattice_angstrom": [[8.029, 0.0, 0.0], [0.0, 11.333, 0.0], [2.544, -3.039, 40.13]], "species": ["Ni", "Ni", "Ni", "Ni", "Ni", "Ni", "Mo", "Mo", "Mo", "Mo", "Mo", "Mo", "Ni", "Ni", "Ni", "Ni", "Ni", "Ni", "Ni", "Ni", "Ni", "Ni", "Ni", "Ni", "Ni", "Ni", "Ni", "Ni", "Ni", "Ni", "Al", "Al", "As", "Al", "As", "Al", "As", "As", "As", "As", "As", "Ga", "Ga", "As", "Ga", "Ga", "Al", "Al", "Al", "Al", "As", "As", "As", "As", "Ga", "As", "Ga", "As", "Ga", "As", "Ga", "As", "Al", "Al", "Al", "Al", "As", "As", "As", "As", "Ga", "As", "Ga", "As", "Ga", "As", "Ga", "As", "Al", "Al", "Al", "Al", "As", "As", "As", "As", "Ga", "As", "Ga", "As", "Ga", "As", "Ga", "As", "Al", "Al", "Al", "Al", "As", "As", "As", "As", "Ga", "As", "Ga", "As", "Ga", "As", "Ga", "As", "As", "As", "As", "As", "Al", "Al", "Al", "Al", "Ga", "Ga", "Ga", "Ga", "As", "As", "As", "As", "As", "As", "As", "As", "Al", "Al", "Al", "Al", "Ni", "Ni", "Ni", "Ni", "Ni", "Ni", "Ni", "Ni", "Ni", "Ni", "Ni", "Ni", "Ni", "Ni", "Ni", "Ni", "Ni", "Mo", "Mo", "Mo", "Mo", "Mo", "Mo", "Ni", "Ni", "Ni", "Ni", "Ni", "Ni", "Ni", "Ni", "Ni", "Ni", "Ni", "Ni", "Ni", "Ni", "Ni", "Ni", "Ni", "Ni", "Mo", "Mo", "Mo", "Mo", "Mo", "Mo", "Ni", "Ni", "Ni", "Ni", "Ni", "Ni", "Ni", "Ni", "Ni", "Ni", "Ni", "Ni", "Ni", "Ni", "Ni", "Ni", "Ni", "Ni", "Mo", "Mo", "Mo", "Mo", "Mo", "Mo", "Ni", "Ni", "Ni", "Ni", "Ni", "Ni", "Ni", "Ni", "Ni", "Ni", "Ni", "Ni"], "cartesian_positions_angstrom": [[3.848, 7.837, -16.222], [5.698, 10.868, -16.198], [1.2, 11.589, -16.172], [0.335, 7.118, -16.164], [6.546, 4.043, -16.149], [3.037, 3.343, -16.15], [0.937, 4.656, -15.393], [6.261, 8.425, -15.396], [4.395, 5.414, -15.375], [1.744, 9.162, -15.386], [3.594, 0.889, -15.374], [7.082, 1.592, -15.381], [7.648, 10.482, -14.686], [2.251, 6.775, -14.659], [6.799, 6.014, -14.645], [4.991, 2.937, -14.64], [4.118, 9.753, -14.661], [1.502, 2.188, -14.634], [4.582, 7.425, -13.895], [5.52, 0.429, -13.844], [7.429, 3.494, -13.824], [0.131, 8.05, -13.778], [2.863, 4.224, -13.775], [2.014, 11.109, -13.763], [7.92, 1.034, -13.159], [0.71, 5.658, -13.136], [6.077, 9.421, -13.108], [5.28, 4.915, -13.045], [3.464, 1.756, -13.058], [2.466, 8.708, -12.993], [3.078, 6.275, -12.508], [6.382, 7.074, -12.424], [3.971, 10.544, -12.446], [5.843, 2.32, -12.378], [0.276, 10.017, -12.422], [1.318, 2.927, -12.354], [7.282, 4.543, -11.733], [3.779, 3.828, -11.612], [2.074, 7.165, -10.254], [1.834, 1.511, -10.211], [6.036, 1.382, -10.086], [8.005, 11.243, -10.083], [3.927, 11.468, -10.078], [6.001, 7.153, -9.96], [4.02, 5.666, -9.782], [0.022, 5.828, -9.767], [2.055, 8.476, -8.079], [1.984, 2.768, -8.064], [6.05, 2.791, -8.055], [5.992, 8.581, -7.998], [3.977, 9.976, -8.095], [0.03, 9.868, -8.058], [0.025, 4.213, -7.966], [4.011, 4.147, -7.927], [8.029, 0.0, -6.022], [6.022, 7.089, -6.022], [8.029, 5.667, -6.022], [6.022, 1.422, -6.022], [4.015, 0.0, -6.022], [2.007, 7.089, -6.022], [4.015, 5.667, -6.022], [2.007, 1.422, -6.022], [6.022, 8.5, -4.015], [6.022, 2.833, -4.015], [2.007, 8.5, -4.015], [2.007, 2.833, -4.015], [8.029, 9.911, -4.015], [8.029, 4.245, -4.015], [4.015, 9.911, -4.015], [4.015, 4.245, -4.015], [8.029, 0.0, -2.007], [6.022, 7.089, -2.007], [8.029, 5.667, -2.007], [6.022, 1.422, -2.007], [4.015, 0.0, -2.007], [2.007, 7.089, -2.007], [4.015, 5.667, -2.007], [2.007, 1.422, -2.007], [6.022, 8.5, 0.0], [6.022, 2.833, 0.0], [2.007, 8.5, 0.0], [2.007, 2.833, 0.0], [8.029, 9.911, 0.0], [8.029, 4.245, 0.0], [4.015, 9.911, 0.0], [4.015, 4.245, 0.0], [8.029, 0.0, 2.007], [6.022, 7.089, 2.007], [8.029, 5.667, 2.007], [6.022, 1.422, 2.007], [4.015, 0.0, 2.007], [2.007, 7.089, 2.007], [4.015, 5.667, 2.007], [2.007, 1.422, 2.007], [6.022, 8.5, 4.015], [6.022, 2.833, 4.015], [2.007, 8.5, 4.015], [2.007, 2.833, 4.015], [8.029, 9.911, 4.015], [8.029, 4.245, 4.015], [4.015, 9.911, 4.015], [4.015, 4.245, 4.015], [8.029, 0.0, 6.022], [6.022, 7.089, 6.022], [8.029, 5.667, 6.022], [6.022, 1.422, 6.022], [4.015, 0.0, 6.022], [2.007, 7.089, 6.022], [4.015, 5.667, 6.022], [2.007, 1.422, 6.022], [3.991, 4.169, 7.949], [8.015, 4.213, 8.016], [0.023, 9.943, 8.042], [4.018, 9.901, 8.056], [6.075, 8.564, 7.975], [6.022, 2.822, 8.014], [2.007, 8.511, 8.05], [1.948, 2.797, 8.081], [4.149, 5.851, 9.65], [3.928, 11.466, 9.924], [0.077, 5.55, 10.056], [7.956, 11.36, 10.034], [6.2, 7.162, 9.936], [2.048, 7.066, 10.068], [5.962, 1.494, 10.073], [1.9, 1.451, 10.188], [4.665, 4.83, 11.8], [0.641, 4.064, 12.192], [8.051, 10.226, 12.35], [3.918, 10.857, 12.38], [5.568, 2.617, 12.303], [6.082, 7.499, 12.377], [2.631, 6.778, 12.441], [1.477, 1.458, 12.763], [6.69, 4.981, 12.967], [5.964, 0.407, 13.069], [2.929, 4.156, 13.054], [0.498, 8.028, 13.045], [4.027, 8.677, 13.134], [1.999, 10.173, 13.646], [7.432, 2.535, 13.709], [4.559, 6.229, 13.74], [3.753, 1.677, 13.726], [6.405, 9.404, 13.773], [0.995, 5.659, 13.837], [7.967, 11.472, 14.435], [5.075, 3.814, 14.516], [6.952, 6.91, 14.589], [2.413, 7.637, 14.631], [4.343, 10.656, 14.671], [1.627, 3.056, 14.666], [5.761, 1.449, 15.27], [0.348, 8.988, 15.298], [4.877, 8.212, 15.35], [2.954, 5.2, 15.352], [7.493, 4.455, 15.345], [2.223, 0.681, 15.399], [6.298, 10.343, 16.095], [5.376, 5.787, 16.1], [2.722, 9.594, 16.11], [3.59, 2.742, 16.1], [8.062, 2.015, 16.135], [0.854, 6.538, 16.148], [4.17, 11.638, 16.919], [6.819, 7.847, 16.906], [1.432, 4.068, 16.924], [0.575, 10.966, 16.881], [3.251, 7.176, 16.922], [5.919, 3.393, 16.893], [4.67, 9.216, 17.673], [7.306, 5.422, 17.687], [1.984, 1.658, 17.694], [6.496, 0.925, 17.688], [1.146, 8.499, 17.678], [3.81, 4.699, 17.686], [7.071, 9.82, 18.469], [1.708, 6.04, 18.477], [4.385, 2.26, 18.483], [7.864, 2.998, 18.479], [2.535, 10.566, 18.46], [5.201, 6.78, 18.463], [0.419, 0.554, 19.245], [3.094, 8.125, 19.242], [5.755, 4.332, 19.246], [4.94, 11.164, 19.258], [7.618, 7.387, 19.244], [2.256, 3.609, 19.257], [6.338, 1.847, 20.04], [0.992, 9.421, 20.031], [3.662, 5.639, 20.033], [2.794, 1.195, 20.047], [5.47, 8.756, 20.032], [0.111, 4.975, 20.034], [6.87, 10.782, 20.826], [1.515, 7.007, 20.818], [4.182, 3.225, 20.828], [0.686, 2.491, 20.827], [3.363, 10.057, 20.824], [6.036, 6.277, 20.818], [1.252, 11.386, 21.612], [3.93, 7.613, 21.597], [6.603, 3.824, 21.59], [2.062, 4.57, 21.6], [4.741, 0.792, 21.614], [7.418, 8.353, 21.591], [2.629, 2.121, 22.397], [5.313, 9.683, 22.394], [7.987, 5.9, 22.368], [7.157, 1.402, 22.401], [1.803, 8.956, 22.385], [4.463, 5.188, 22.383], [0.514, 3.417, 23.162], [3.207, 10.971, 23.172], [5.874, 7.208, 23.158], [5.0, 2.774, 23.165], [7.681, 10.316, 23.166], [2.335, 6.538, 23.156]]}, "structure_relaxed_in_r2scan": {"lattice_angstrom": [[8.029, 0.0, 0.0], [0.0, 11.333, 0.0], [2.553, -3.028, 40.122]], "species": ["Ni", "Ni", "Ni", "Ni", "Ni", "Ni", "Mo", "Mo", "Mo", "Mo", "Mo", "Mo", "Ni", "Ni", "Ni", "Ni", "Ni", "Ni", "Ni", "Ni", "Ni", "Ni", "Ni", "Ni", "Ni", "Ni", "Ni", "Ni", "Ni", "Ni", "Al", "Al", "As", "Al", "As", "Al", "As", "As", "As", "As", "As", "Ga", "Ga", "As", "Ga", "Ga", "Al", "Al", "Al", "Al", "As", "As", "As", "As", "Ga", "As", "Ga", "As", "Ga", "As", "Ga", "As", "Al", "Al", "Al", "Al", "As", "As", "As", "As", "Ga", "As", "Ga", "As", "Ga", "As", "Ga", "As", "Al", "Al", "Al", "Al", "As", "As", "As", "As", "Ga", "As", "Ga", "As", "Ga", "As", "Ga", "As", "Al", "Al", "Al", "Al", "As", "As", "As", "As", "Ga", "As", "Ga", "As", "Ga", "As", "Ga", "As", "As", "As", "As", "As", "Al", "Al", "Al", "Al", "Ga", "Ga", "Ga", "Ga", "As", "As", "As", "As", "As", "As", "As", "As", "Al", "Al", "Al", "Al", "Ni", "Ni", "Ni", "Ni", "Ni", "Ni", "Ni", "Ni", "Ni", "Ni", "Ni", "Ni", "Ni", "Ni", "Ni", "Ni", "Ni", "Mo", "Mo", "Mo", "Mo", "Mo", "Mo", "Ni", "Ni", "Ni", "Ni", "Ni", "Ni", "Ni", "Ni", "Ni", "Ni", "Ni", "Ni", "Ni", "Ni", "Ni", "Ni", "Ni", "Ni", "Mo", "Mo", "Mo", "Mo", "Mo", "Mo", "Ni", "Ni", "Ni", "Ni", "Ni", "Ni", "Ni", "Ni", "Ni", "Ni", "Ni", "Ni", "Ni", "Ni", "Ni", "Ni", "Ni", "Ni", "Mo", "Mo", "Mo", "Mo", "Mo", "Mo", "Ni", "Ni", "Ni", "Ni", "Ni", "Ni", "Ni", "Ni", "Ni", "Ni", "Ni", "Ni"], "cartesian_positions_angstrom": [[3.869, 7.827, -16.224], [5.697, 10.882, -16.212], [1.217, 11.586, -16.188], [0.325, 7.128, -16.159], [6.556, 4.048, -16.162], [3.042, 3.35, -16.163], [0.942, 4.649, -15.388], [6.253, 8.433, -15.392], [4.377, 5.423, -15.374], [1.744, 9.163, -15.399], [3.61, 0.896, -15.394], [7.091, 1.605, -15.398], [7.649, 10.479, -14.703], [2.252, 6.775, -14.668], [6.77, 6.027, -14.647], [5.016, 2.96, -14.653], [4.114, 9.755, -14.668], [1.505, 2.193, -14.649], [4.56, 7.446, -13.88], [5.561, 0.441, -13.861], [7.467, 3.488, -13.833], [0.134, 8.077, -13.787], [2.885, 4.228, -13.78], [2.029, 11.126, -13.806], [7.938, 1.031, -13.167], [0.712, 5.673, -13.163], [6.079, 9.442, -13.108], [5.257, 4.94, -13.061], [3.524, 1.787, -13.108], [2.475, 8.752, -13.0], [3.053, 6.284, -12.502], [6.391, 7.086, -12.433], [3.964, 10.649, -12.486], [5.876, 2.321, -12.388], [0.305, 10.035, -12.439], [1.335, 2.887, -12.352], [7.271, 4.575, -11.769], [3.771, 3.832, -11.616], [2.08, 7.179, -10.208], [1.785, 1.503, -10.181], [6.006, 1.378, -10.082], [7.969, 11.227, -10.088], [3.889, 11.475, -10.087], [5.994, 7.13, -9.952], [4.011, 5.66, -9.789], [0.038, 5.84, -9.781], [2.056, 8.486, -8.073], [1.965, 2.772, -8.061], [6.04, 2.792, -8.062], [5.987, 8.574, -8.007], [3.978, 9.986, -8.082], [0.022, 9.87, -8.038], [0.011, 4.222, -7.972], [3.998, 4.147, -7.926], [8.029, 0.0, -6.022], [6.022, 7.089, -6.022], [8.029, 5.667, -6.022], [6.022, 1.422, -6.022], [4.015, 0.0, -6.022], [2.007, 7.089, -6.022], [4.015, 5.667, -6.022], [2.007, 1.422, -6.022], [6.022, 8.5, -4.015], [6.022, 2.833, -4.015], [2.007, 8.5, -4.015], [2.007, 2.833, -4.015], [8.029, 9.911, -4.015], [8.029, 4.245, -4.015], [4.015, 9.911, -4.015], [4.015, 4.245, -4.015], [8.029, 0.0, -2.007], [6.022, 7.089, -2.007], [8.029, 5.667, -2.007], [6.022, 1.422, -2.007], [4.015, 0.0, -2.007], [2.007, 7.089, -2.007], [4.015, 5.667, -2.007], [2.007, 1.422, -2.007], [6.022, 8.5, 0.0], [6.022, 2.833, 0.0], [2.007, 8.5, 0.0], [2.007, 2.833, 0.0], [8.029, 9.911, 0.0], [8.029, 4.245, 0.0], [4.015, 9.911, 0.0], [4.015, 4.245, 0.0], [8.029, 0.0, 2.007], [6.022, 7.089, 2.007], [8.029, 5.667, 2.007], [6.022, 1.422, 2.007], [4.015, 0.0, 2.007], [2.007, 7.089, 2.007], [4.015, 5.667, 2.007], [2.007, 1.422, 2.007], [6.022, 8.5, 4.015], [6.022, 2.833, 4.015], [2.007, 8.5, 4.015], [2.007, 2.833, 4.015], [8.029, 9.911, 4.015], [8.029, 4.245, 4.015], [4.015, 9.911, 4.015], [4.015, 4.245, 4.015], [8.029, 0.0, 6.022], [6.022, 7.089, 6.022], [8.029, 5.667, 6.022], [6.022, 1.422, 6.022], [4.015, 0.0, 6.022], [2.007, 7.089, 6.022], [4.015, 5.667, 6.022], [2.007, 1.422, 6.022], [4.006, 4.179, 7.952], [8.031, 4.215, 8.001], [0.03, 9.942, 8.03], [4.027, 9.905, 8.052], [6.082, 8.557, 7.992], [6.035, 2.823, 8.02], [2.015, 8.51, 8.058], [1.967, 2.795, 8.087], [4.163, 5.866, 9.659], [3.949, 11.462, 9.941], [0.106, 5.533, 10.059], [7.972, 11.356, 10.036], [6.232, 7.146, 9.942], [2.059, 7.069, 10.062], [5.98, 1.489, 10.063], [1.911, 1.454, 10.184], [4.645, 4.808, 11.789], [0.623, 4.078, 12.189], [8.032, 10.271, 12.383], [3.91, 10.831, 12.388], [5.547, 2.621, 12.293], [6.063, 7.478, 12.398], [2.6, 6.747, 12.46], [1.454, 1.496, 12.755], [6.66, 4.952, 13.006], [5.939, 0.414, 13.079], [2.904, 4.18, 13.06], [0.451, 8.026, 13.049], [4.005, 8.653, 13.123], [1.976, 10.165, 13.654], [7.412, 2.505, 13.69], [4.534, 6.207, 13.751], [3.733, 1.637, 13.708], [6.369, 9.398, 13.771], [0.961, 5.675, 13.84], [7.956, 11.482, 14.448], [5.065, 3.798, 14.532], [6.946, 6.892, 14.605], [2.408, 7.645, 14.638], [4.32, 10.655, 14.681], [1.617, 3.065, 14.666], [5.753, 1.454, 15.276], [0.332, 8.994, 15.294], [4.872, 8.197, 15.347], [2.944, 5.202, 15.346], [7.493, 4.433, 15.352], [2.203, 0.684, 15.405], [6.291, 10.328, 16.1], [5.36, 5.784, 16.105], [2.705, 9.596, 16.122], [3.585, 2.711, 16.097], [8.051, 2.02, 16.146], [0.848, 6.522, 16.155], [4.16, 11.626, 16.917], [6.804, 7.839, 16.903], [1.426, 4.065, 16.932], [0.567, 10.957, 16.888], [3.232, 7.179, 16.926], [5.908, 3.386, 16.896], [4.671, 9.215, 17.661], [7.302, 5.418, 17.679], [1.99, 1.657, 17.692], [6.49, 0.923, 17.686], [1.137, 8.501, 17.664], [3.802, 4.694, 17.676], [7.072, 9.807, 18.465], [1.715, 6.032, 18.472], [4.388, 2.248, 18.479], [7.853, 3.001, 18.477], [2.53, 10.574, 18.452], [5.191, 6.786, 18.457], [0.418, 0.548, 19.248], [3.092, 8.118, 19.244], [5.753, 4.327, 19.243], [4.934, 11.161, 19.257], [7.613, 7.381, 19.243], [2.251, 3.608, 19.26], [6.339, 1.857, 20.037], [0.99, 9.422, 20.025], [3.665, 5.643, 20.027], [2.79, 1.199, 20.045], [5.472, 8.753, 20.025], [0.113, 4.966, 20.026], [6.881, 10.792, 20.812], [1.526, 7.01, 20.809], [4.202, 3.231, 20.816], [0.695, 2.498, 20.823], [3.368, 10.068, 20.812], [6.046, 6.28, 20.809], [1.266, 11.385, 21.61], [3.946, 7.609, 21.596], [6.621, 3.822, 21.588], [2.057, 4.582, 21.596], [4.742, 0.807, 21.606], [7.419, 8.369, 21.584], [2.644, 2.133, 22.397], [5.324, 9.692, 22.386], [7.998, 5.908, 22.366], [7.157, 1.417, 22.401], [1.817, 8.961, 22.374], [4.466, 5.194, 22.382], [0.531, 3.436, 23.16], [3.232, 10.975, 23.153], [5.894, 7.208, 23.147], [4.996, 2.798, 23.156], [7.696, 10.336, 23.152], [2.34, 6.551, 23.151]]}}, {"contact_face": "(010)", "contact_strains_percent": [3.7, -1.5], "area_angstrom2": 113.8, "formula": "Al35As66Ga30Mo30Ni105", "electron_barrier_eV": 0.72, "hole_barrier_eV": 1.01, "interface_energy_J_per_m2": 0.89, "k_mesh": [4, 2, 1], "largest_force_eV_per_angstrom": 0.052, "relaxation_settled": true, "thickest_mixed_layer_angstrom": 1.1, "contact_atoms": 135, "contact_atoms_over_3.6_angstrom_from_the_semiconductors": 82, "structure_from_the_learned_potential": {"lattice_angstrom": [[-8.029, 5.667, 0.0], [-4.015, -11.333, 0.0], [0.421, 1.552, 39.427]], "species": ["Ni", "Ni", "Ni", "Ni", "Ni", "Ni", "Ni", "Ni", "Ni", "Ni", "Ni", "Ni", "Mo", "Mo", "Ni", "Ni", "Ni", "Ni", "Mo", "Ni", "Mo", "Mo", "Mo", "Ni", "Ni", "Ni", "Ni", "Ni", "Ni", "Ni", "Ni", "Ni", "Ni", "Ni", "Ni", "Ni", "As", "Al", "Al", "Al", "As", "As", "Al", "Ni", "As", "As", "Al", "As", "As", "As", "As", "As", "Ga", "As", "Ga", "Ga", "Ga", "Ga", "Al", "Al", "Al", "Al", "Al", "As", "As", "As", "As", "As", "Ga", "As", "Ga", "As", "Ga", "As", "Ga", "As", "Ga", "As", "Al", "Al", "Al", "Al", "Al", "As", "As", "As", "As", "As", "Ga", "As", "Ga", "As", "Ga", "As", "Ga", "As", "Ga", "As", "Al", "Al", "Al", "Al", "Al", "As", "As", "As", "As", "As", "Ga", "As", "Ga", "As", "Ga", "As", "Ga", "As", "Ga", "As", "Al", "Al", "Al", "Al", "Al", "As", "As", "As", "As", "As", "Ga", "As", "Ga", "As", "Ga", "As", "Ga", "As", "Ga", "As", "As", "As", "As", "As", "As", "Al", "Al", "Al", "Al", "Al", "Ga", "Ga", "As", "Ga", "As", "Ga", "Ga", "As", "As", "As", "As", "As", "Al", "Ni", "Ni", "As", "Ni", "Al", "As", "Al", "Al", "As", "Al", "Ni", "Ni", "Ni", "Ni", "Ni", "Ni", "Ni", "Ni", "Ni", "Ni", "Ni", "Ni", "Mo", "Ni", "Mo", "Mo", "Ni", "Ni", "Ni", "Mo", "Ni", "Mo", "Mo", "Ni", "Ni", "Ni", "Ni", "Ni", "Ni", "Ni", "Ni", "Ni", "Ni", "Ni", "Ni", "Ni", "Ni", "Ni", "Ni", "Ni", "Ni", "Mo", "Mo", "Mo", "Mo", "Mo", "Mo", "Ni", "Ni", "Ni", "Ni", "Ni", "Ni", "Ni", "Ni", "Ni", "Ni", "Ni", "Ni", "Mo", "Mo", "Mo", "Mo", "Mo", "Mo", "Ni", "Ni", "Ni", "Ni", "Ni", "Ni", "Ni", "Ni", "Ni", "Ni", "Ni", "Ni", "Ni", "Ni", "Ni", "Ni", "Ni", "Ni", "Ni", "Ni", "Ni", "Ni", "Ni", "Ni", "Mo", "Mo", "Mo", "Mo", "Mo", "Mo"], "cartesian_positions_angstrom": [[-9.332, 1.767, -16.113], [-7.029, 0.458, -16.131], [-11.349, -3.882, -16.071], [-1.021, -1.405, -16.096], [-3.041, 2.383, -16.065], [-5.299, 3.68, -16.092], [-9.045, -5.194, -16.053], [-5.01, -3.294, -16.042], [-3.31, -0.098, -16.045], [-5.302, -5.779, -16.027], [-7.264, -2.0, -16.037], [-3.024, -7.082, -16.007], [-7.31, 2.693, -14.955], [-9.259, -2.971, -14.883], [-8.982, -0.456, -14.882], [-5.063, 1.443, -14.876], [-2.978, -2.31, -14.841], [-7.04, 5.227, -14.83], [-7.32, -6.669, -14.812], [-6.997, -4.189, -14.783], [-5.271, -1.04, -14.806], [-3.293, -4.823, -14.784], [-1.348, 0.835, -14.746], [-5.051, -7.975, -14.695], [-3.221, 2.45, -13.654], [-11.318, -3.774, -13.642], [-9.258, 1.681, -13.649], [-1.029, -1.444, -13.628], [-6.997, 0.483, -13.646], [-4.913, -3.27, -13.578], [-5.451, 3.672, -13.606], [-9.058, -5.145, -13.544], [-2.759, -7.062, -13.54], [-5.286, -5.757, -13.53], [-3.289, -0.133, -13.466], [-7.343, -2.038, -13.442], [-7.541, 5.599, -12.54], [-5.05, 1.477, -12.458], [-2.801, -2.576, -12.418], [-6.798, -4.187, -12.382], [-8.846, -0.434, -12.427], [-7.498, 2.77, -12.436], [-5.459, -9.333, -12.291], [-3.118, -4.985, -12.255], [-7.716, -6.87, -12.26], [-5.216, -1.331, -12.222], [-9.482, -3.114, -12.188], [-4.309, -7.091, -11.896], [-2.163, -3.979, -10.171], [-5.9, 1.382, -10.082], [-1.994, 1.286, -10.014], [-6.118, -4.239, -9.99], [-8.132, 0.261, -10.059], [-9.87, -4.135, -9.95], [-11.885, -5.528, -9.976], [-4.034, -0.172, -9.994], [-4.069, -5.549, -9.898], [-7.999, -5.736, -9.878], [-5.981, -8.549, -8.048], [-5.996, 2.785, -8.051], [-6.125, -2.8, -8.019], [-2.027, -2.814, -8.017], [-9.984, -2.758, -7.96], [-7.986, 4.212, -8.099], [-8.056, -1.294, -8.102], [-4.002, -7.093, -8.016], [-8.008, -7.192, -7.972], [-4.054, -1.502, -7.976], [-8.029, -5.667, -6.022], [-6.022, 1.422, -6.022], [-8.029, 0.0, -6.022], [-10.037, -4.245, -6.022], [-4.015, -5.667, -6.022], [-6.022, -9.911, -6.022], [-4.015, 0.0, -6.022], [-6.022, -4.245, -6.022], [0.0, 0.0, -6.022], [-2.007, -4.245, -6.022], [-6.022, 2.833, -4.015], [-10.037, -2.833, -4.015], [-6.022, -8.5, -4.015], [-6.022, -2.833, -4.015], [-2.007, -2.833, -4.015], [-8.029, -7.089, -4.015], [-8.029, -1.422, -4.015], [-4.015, -7.089, -4.015], [-4.015, -1.422, -4.015], [-8.029, 4.245, -4.015], [-8.029, -5.667, -2.007], [-6.022, 1.422, -2.007], [-8.029, 0.0, -2.007], [-10.037, -4.245, -2.007], [-4.015, -5.667, -2.007], [-6.022, -9.911, -2.007], [-4.015, 0.0, -2.007], [-6.022, -4.245, -2.007], [0.0, 0.0, -2.007], [-2.007, -4.245, -2.007], [-6.022, 2.833, 0.0], [-10.037, -2.833, 0.0], [-6.022, -8.5, 0.0], [-6.022, -2.833, 0.0], [-2.007, -2.833, 0.0], [-8.029, -7.089, 0.0], [-8.029, -1.422, 0.0], [-4.015, -7.089, 0.0], [-4.015, -1.422, 0.0], [-8.029, 4.245, 0.0], [-8.029, -5.667, 2.007], [-6.022, 1.422, 2.007], [-8.029, 0.0, 2.007], [-10.037, -4.245, 2.007], [-4.015, -5.667, 2.007], [-6.022, -9.911, 2.007], [-4.015, 0.0, 2.007], [-6.022, -4.245, 2.007], [0.0, 0.0, 2.007], [-2.007, -4.245, 2.007], [-6.022, 2.833, 4.015], [-10.037, -2.833, 4.015], [-6.022, -8.5, 4.015], [-6.022, -2.833, 4.015], [-2.007, -2.833, 4.015], [-8.029, -7.089, 4.015], [-8.029, -1.422, 4.015], [-4.015, -7.089, 4.015], [-4.015, -1.422, 4.015], [-8.029, 4.245, 4.015], [-8.029, -5.667, 6.022], [-6.022, 1.422, 6.022], [-8.029, 0.0, 6.022], [-10.037, -4.245, 6.022], [-4.015, -5.667, 6.022], [-6.022, -9.911, 6.022], [-4.015, 0.0, 6.022], [-6.022, -4.245, 6.022], [0.0, 0.0, 6.022], [-2.007, -4.245, 6.022], [-7.994, 4.078, 7.933], [-4.022, -7.04, 8.034], [-8.02, -7.136, 8.028], [-8.082, -1.396, 8.054], [-4.029, -1.376, 8.107], [-5.978, -8.449, 7.947], [-2.052, -2.817, 8.006], [-6.071, -2.774, 8.01], [-10.07, -2.802, 8.007], [-5.963, 2.709, 8.126], [-7.924, 5.591, 9.766], [-4.124, -5.514, 9.928], [-1.775, 1.478, 9.887], [-8.027, -5.724, 10.014], [-10.013, -4.321, 9.902], [-8.045, -0.015, 10.061], [-3.886, 0.197, 10.017], [-2.09, -4.164, 10.066], [-6.123, -4.091, 10.083], [-6.105, 1.466, 10.339], [-8.022, -7.59, 11.959], [-7.347, 4.457, 12.071], [-5.105, -9.004, 12.098], [-8.79, 1.025, 12.134], [-6.861, -5.293, 12.155], [-8.926, -1.42, 12.197], [-4.974, 0.512, 12.187], [-2.892, -3.293, 12.228], [-4.517, -6.294, 12.314], [-6.374, -2.836, 12.313], [-10.484, -4.341, 12.293], [-2.852, -0.562, 12.36], [-6.721, 1.949, 13.25], [-2.991, -7.946, 13.363], [-9.009, -6.02, 13.354], [-6.904, -0.527, 13.416], [-0.633, 0.238, 13.434], [-6.368, -7.37, 13.45], [-8.874, 3.283, 13.448], [-8.52, -3.532, 13.47], [-4.538, -1.775, 13.473], [-4.813, -4.258, 13.516], [-2.603, -5.499, 13.552], [-2.86, 1.506, 13.533], [-4.65, 3.016, 14.448], [-6.915, -5.126, 14.648], [-8.625, 1.104, 14.646], [-6.898, 4.369, 14.676], [-4.853, 0.441, 14.696], [-10.609, -4.469, 14.691], [-2.57, -0.792, 14.722], [-6.546, -2.649, 14.738], [-8.891, -1.366, 14.755], [-4.564, -6.416, 14.781], [-4.861, -8.942, 14.786], [-2.845, -3.294, 14.821], [-6.598, 2.05, 15.828], [-6.632, -7.398, 15.897], [-8.894, -6.101, 15.881], [-6.888, -0.433, 15.947], [-10.889, -2.316, 15.958], [-0.588, 0.152, 15.938], [-8.604, -3.62, 15.946], [-8.872, 3.342, 15.943], [-4.597, -1.746, 15.979], [-4.901, -4.223, 15.995], [-2.89, 1.453, 15.974], [-2.594, -5.529, 16.011], [-6.901, -5.204, 17.164], [-4.895, 0.475, 17.18], [-4.891, -8.982, 17.203], [-8.885, -1.418, 17.218], [-2.873, -3.317, 17.233], [-6.877, 4.237, 17.142], [-4.633, 2.976, 17.057], [-6.63, -2.695, 17.191], [-2.618, -0.8, 17.185], [-10.641, -4.586, 17.156], [-4.642, -6.476, 17.203], [-8.618, 1.09, 17.133], [-8.894, -6.117, 18.369], [-6.882, -0.44, 18.426], [-2.883, 1.448, 18.422], [-10.901, -2.333, 18.423], [-4.883, -4.226, 18.443], [-8.885, 3.334, 18.403], [-6.634, -7.416, 18.399], [-4.612, -1.744, 18.443], [-0.595, 0.143, 18.414], [-8.627, -3.639, 18.428], [-2.604, -5.528, 18.454], [-6.615, 2.03, 18.363], [-6.874, -5.164, 19.641], [-4.864, 0.51, 19.654], [-4.868, -8.933, 19.674], [-8.882, -1.383, 19.669], [-2.858, -3.276, 19.685], [-6.867, 4.284, 19.611], [-4.611, 3.012, 19.603], [-6.615, -2.658, 19.676], [-2.598, -0.766, 19.658], [-10.627, -4.544, 19.642], [-4.612, -6.437, 19.69], [-8.619, 1.118, 19.634], [-6.62, -7.411, 20.88], [-4.615, -1.753, 20.902], [-0.597, 0.147, 20.871], [-8.624, -3.641, 20.893], [-2.618, -5.534, 20.918], [-6.619, 2.025, 20.837], [-8.888, -6.11, 20.861], [-6.883, -0.45, 20.911], [-2.872, 1.447, 20.9], [-10.913, -2.337, 20.902], [-4.884, -4.231, 20.922], [-8.898, 3.327, 20.874], [-6.886, -5.203, 22.124], [-4.87, 0.461, 22.122], [-4.9, -8.977, 22.166], [-8.904, -1.438, 22.132], [-2.886, -3.324, 22.151], [-6.892, 4.242, 22.044], [-4.624, 2.971, 22.095], [-6.625, -2.705, 22.166], [-2.618, -0.807, 22.135], [-10.656, -4.578, 22.129], [-4.632, -6.478, 22.211], [-8.648, 1.065, 22.114]]}, "structure_relaxed_in_r2scan": {"lattice_angstrom": [[-8.029, 5.667, 0.0], [-4.015, -11.333, 0.0], [0.418, 1.558, 39.409]], "species": ["Ni", "Ni", "Ni", "Ni", "Ni", "Ni", "Ni", "Ni", "Ni", "Ni", "Ni", "Ni", "Mo", "Mo", "Ni", "Ni", "Ni", "Ni", "Mo", "Ni", "Mo", "Mo", "Mo", "Ni", "Ni", "Ni", "Ni", "Ni", "Ni", "Ni", "Ni", "Ni", "Ni", "Ni", "Ni", "Ni", "As", "Al", "Al", "Al", "As", "As", "Al", "Ni", "As", "As", "Al", "As", "As", "As", "As", "As", "Ga", "As", "Ga", "Ga", "Ga", "Ga", "Al", "Al", "Al", "Al", "Al", "As", "As", "As", "As", "As", "Ga", "As", "Ga", "As", "Ga", "As", "Ga", "As", "Ga", "As", "Al", "Al", "Al", "Al", "Al", "As", "As", "As", "As", "As", "Ga", "As", "Ga", "As", "Ga", "As", "Ga", "As", "Ga", "As", "Al", "Al", "Al", "Al", "Al", "As", "As", "As", "As", "As", "Ga", "As", "Ga", "As", "Ga", "As", "Ga", "As", "Ga", "As", "Al", "Al", "Al", "Al", "Al", "As", "As", "As", "As", "As", "Ga", "As", "Ga", "As", "Ga", "As", "Ga", "As", "Ga", "As", "As", "As", "As", "As", "As", "Al", "Al", "Al", "Al", "Al", "Ga", "Ga", "As", "Ga", "As", "Ga", "Ga", "As", "As", "As", "As", "As", "Al", "Ni", "Ni", "As", "Ni", "Al", "As", "Al", "Al", "As", "Al", "Ni", "Ni", "Ni", "Ni", "Ni", "Ni", "Ni", "Ni", "Ni", "Ni", "Ni", "Ni", "Mo", "Ni", "Mo", "Mo", "Ni", "Ni", "Ni", "Mo", "Ni", "Mo", "Mo", "Ni", "Ni", "Ni", "Ni", "Ni", "Ni", "Ni", "Ni", "Ni", "Ni", "Ni", "Ni", "Ni", "Ni", "Ni", "Ni", "Ni", "Ni", "Mo", "Mo", "Mo", "Mo", "Mo", "Mo", "Ni", "Ni", "Ni", "Ni", "Ni", "Ni", "Ni", "Ni", "Ni", "Ni", "Ni", "Ni", "Mo", "Mo", "Mo", "Mo", "Mo", "Mo", "Ni", "Ni", "Ni", "Ni", "Ni", "Ni", "Ni", "Ni", "Ni", "Ni", "Ni", "Ni", "Ni", "Ni", "Ni", "Ni", "Ni", "Ni", "Ni", "Ni", "Ni", "Ni", "Ni", "Ni", "Mo", "Mo", "Mo", "Mo", "Mo", "Mo"], "cartesian_positions_angstrom": [[-9.336, 1.765, -16.107], [-7.013, 0.462, -16.119], [-11.347, -3.879, -16.078], [-1.022, -1.398, -16.104], [-3.022, 2.385, -16.063], [-5.303, 3.67, -16.088], [-9.036, -5.199, -16.047], [-5.003, -3.299, -16.035], [-3.315, -0.097, -16.046], [-5.309, -5.781, -16.044], [-7.268, -2.0, -16.061], [-3.011, -7.069, -15.98], [-7.31, 2.698, -14.948], [-9.256, -2.957, -14.895], [-8.966, -0.45, -14.873], [-5.054, 1.442, -14.882], [-2.985, -2.306, -14.858], [-7.044, 5.236, -14.824], [-7.328, -6.66, -14.828], [-7.019, -4.172, -14.796], [-5.278, -1.05, -14.849], [-3.291, -4.819, -14.786], [-1.337, 0.84, -14.76], [-5.056, -7.952, -14.694], [-3.214, 2.465, -13.654], [-11.298, -3.742, -13.648], [-9.252, 1.681, -13.634], [-1.033, -1.47, -13.641], [-6.955, 0.484, -13.596], [-4.909, -3.232, -13.559], [-5.425, 3.669, -13.624], [-9.063, -5.136, -13.528], [-2.736, -7.031, -13.477], [-5.304, -5.718, -13.544], [-3.302, -0.126, -13.478], [-7.334, -2.026, -13.447], [-7.661, 5.662, -12.55], [-5.038, 1.513, -12.463], [-2.812, -2.549, -12.432], [-6.798, -4.154, -12.392], [-8.833, -0.454, -12.413], [-7.476, 2.779, -12.447], [-5.483, -9.334, -12.283], [-3.15, -4.934, -12.252], [-7.719, -6.808, -12.276], [-5.21, -1.258, -12.235], [-9.448, -3.1, -12.194], [-4.369, -7.082, -11.931], [-2.151, -3.943, -10.2], [-5.894, 1.393, -10.071], [-2.012, 1.277, -9.998], [-6.126, -4.258, -9.99], [-8.126, 0.272, -10.077], [-9.875, -4.142, -9.963], [-11.896, -5.533, -9.978], [-4.049, -0.175, -9.947], [-4.065, -5.551, -9.936], [-8.01, -5.755, -9.886], [-5.977, -8.544, -8.056], [-5.994, 2.788, -8.049], [-6.13, -2.815, -8.029], [-2.027, -2.823, -8.029], [-9.984, -2.761, -7.975], [-7.987, 4.215, -8.081], [-8.049, -1.291, -8.098], [-3.995, -7.08, -8.024], [-8.008, -7.187, -7.957], [-4.056, -1.517, -7.945], [-8.029, -5.667, -6.022], [-6.022, 1.422, -6.022], [-8.029, 0.0, -6.022], [-10.037, -4.245, -6.022], [-4.015, -5.667, -6.022], [-6.022, -9.911, -6.022], [-4.015, 0.0, -6.022], [-6.022, -4.245, -6.022], [0.0, 0.0, -6.022], [-2.007, -4.245, -6.022], [-6.022, 2.833, -4.015], [-10.037, -2.833, -4.015], [-6.022, -8.5, -4.015], [-6.022, -2.833, -4.015], [-2.007, -2.833, -4.015], [-8.029, -7.089, -4.015], [-8.029, -1.422, -4.015], [-4.015, -7.089, -4.015], [-4.015, -1.422, -4.015], [-8.029, 4.245, -4.015], [-8.029, -5.667, -2.007], [-6.022, 1.422, -2.007], [-8.029, 0.0, -2.007], [-10.037, -4.245, -2.007], [-4.015, -5.667, -2.007], [-6.022, -9.911, -2.007], [-4.015, 0.0, -2.007], [-6.022, -4.245, -2.007], [0.0, 0.0, -2.007], [-2.007, -4.245, -2.007], [-6.022, 2.833, 0.0], [-10.037, -2.833, 0.0], [-6.022, -8.5, 0.0], [-6.022, -2.833, 0.0], [-2.007, -2.833, 0.0], [-8.029, -7.089, 0.0], [-8.029, -1.422, 0.0], [-4.015, -7.089, 0.0], [-4.015, -1.422, 0.0], [-8.029, 4.245, 0.0], [-8.029, -5.667, 2.007], [-6.022, 1.422, 2.007], [-8.029, 0.0, 2.007], [-10.037, -4.245, 2.007], [-4.015, -5.667, 2.007], [-6.022, -9.911, 2.007], [-4.015, 0.0, 2.007], [-6.022, -4.245, 2.007], [0.0, 0.0, 2.007], [-2.007, -4.245, 2.007], [-6.022, 2.833, 4.015], [-10.037, -2.833, 4.015], [-6.022, -8.5, 4.015], [-6.022, -2.833, 4.015], [-2.007, -2.833, 4.015], [-8.029, -7.089, 4.015], [-8.029, -1.422, 4.015], [-4.015, -7.089, 4.015], [-4.015, -1.422, 4.015], [-8.029, 4.245, 4.015], [-8.029, -5.667, 6.022], [-6.022, 1.422, 6.022], [-8.029, 0.0, 6.022], [-10.037, -4.245, 6.022], [-4.015, -5.667, 6.022], [-6.022, -9.911, 6.022], [-4.015, 0.0, 6.022], [-6.022, -4.245, 6.022], [0.0, 0.0, 6.022], [-2.007, -4.245, 6.022], [-7.979, 4.067, 7.903], [-4.019, -7.033, 8.022], [-8.0, -7.07, 8.097], [-8.085, -1.387, 8.051], [-4.02, -1.386, 8.096], [-5.989, -8.43, 7.951], [-2.036, -2.83, 8.025], [-6.08, -2.781, 8.019], [-10.07, -2.798, 8.007], [-5.908, 2.741, 8.105], [-7.93, 5.554, 9.761], [-4.112, -5.521, 9.948], [-1.749, 1.48, 9.87], [-8.064, -5.71, 10.205], [-10.043, -4.323, 9.884], [-8.022, -0.008, 10.081], [-3.872, 0.227, 9.996], [-2.081, -4.169, 10.093], [-6.084, -4.053, 10.096], [-6.072, 1.439, 10.212], [-8.104, -8.234, 12.153], [-7.31, 4.446, 12.047], [-5.081, -8.971, 12.079], [-8.818, 0.953, 12.158], [-6.829, -5.164, 12.159], [-8.884, -1.463, 12.187], [-4.936, 0.757, 12.199], [-2.886, -3.247, 12.222], [-4.548, -6.313, 12.301], [-6.373, -2.778, 12.275], [-10.481, -4.382, 12.286], [-2.882, -0.562, 12.345], [-6.78, 1.92, 13.305], [-2.978, -7.954, 13.347], [-8.93, -6.148, 13.2], [-6.91, -0.514, 13.379], [-0.629, 0.234, 13.381], [-6.436, -7.339, 13.406], [-8.844, 3.26, 13.435], [-8.537, -3.569, 13.448], [-4.56, -1.754, 13.46], [-4.814, -4.225, 13.503], [-2.631, -5.506, 13.553], [-2.851, 1.524, 13.507], [-4.676, 3.005, 14.518], [-6.921, -5.139, 14.63], [-8.649, 1.091, 14.668], [-6.892, 4.373, 14.658], [-4.852, 0.437, 14.698], [-10.628, -4.475, 14.67], [-2.573, -0.768, 14.713], [-6.548, -2.659, 14.718], [-8.898, -1.384, 14.745], [-4.592, -6.41, 14.762], [-4.859, -8.924, 14.772], [-2.844, -3.272, 14.806], [-6.611, 2.041, 15.849], [-6.627, -7.398, 15.887], [-8.897, -6.106, 15.859], [-6.896, -0.438, 15.912], [-10.896, -2.318, 15.945], [-0.573, 0.157, 15.909], [-8.606, -3.625, 15.929], [-8.866, 3.346, 15.924], [-4.604, -1.737, 15.966], [-4.909, -4.222, 15.984], [-2.884, 1.452, 15.971], [-2.601, -5.527, 16.0], [-6.91, -5.218, 17.167], [-4.894, 0.469, 17.181], [-4.898, -9.002, 17.197], [-8.908, -1.427, 17.199], [-2.898, -3.328, 17.224], [-6.881, 4.222, 17.131], [-4.629, 2.976, 17.067], [-6.63, -2.694, 17.162], [-2.608, -0.801, 17.163], [-10.639, -4.581, 17.136], [-4.644, -6.479, 17.172], [-8.636, 1.098, 17.129], [-8.907, -6.116, 18.348], [-6.892, -0.441, 18.39], [-2.894, 1.444, 18.409], [-10.917, -2.335, 18.405], [-4.904, -4.23, 18.424], [-8.9, 3.335, 18.387], [-6.62, -7.415, 18.402], [-4.598, -1.745, 18.435], [-0.58, 0.148, 18.412], [-8.613, -3.632, 18.421], [-2.6, -5.523, 18.451], [-6.606, 2.041, 18.371], [-6.873, -5.164, 19.625], [-4.858, 0.512, 19.636], [-4.86, -8.935, 19.654], [-8.875, -1.38, 19.643], [-2.854, -3.277, 19.667], [-6.862, 4.284, 19.602], [-4.587, 3.032, 19.603], [-6.596, -2.64, 19.653], [-2.577, -0.755, 19.644], [-10.604, -4.53, 19.628], [-4.594, -6.423, 19.677], [-8.604, 1.133, 19.626], [-6.603, -7.4, 20.86], [-4.599, -1.751, 20.872], [-0.583, 0.148, 20.845], [-8.611, -3.631, 20.865], [-2.606, -5.53, 20.892], [-6.606, 2.031, 20.818], [-8.905, -6.103, 20.853], [-6.9, -0.444, 20.882], [-2.88, 1.446, 20.892], [-10.92, -2.337, 20.881], [-4.901, -4.232, 20.902], [-8.913, 3.324, 20.867], [-6.902, -5.212, 22.105], [-4.887, 0.45, 22.09], [-4.902, -8.979, 22.132], [-8.91, -1.446, 22.098], [-2.899, -3.336, 22.121], [-6.906, 4.232, 22.025], [-4.62, 2.983, 22.082], [-6.631, -2.693, 22.149], [-2.619, -0.808, 22.12], [-10.656, -4.571, 22.128], [-4.62, -6.466, 22.208], [-8.647, 1.069, 22.126]]}}, {"contact_face": "(100)", "contact_strains_percent": [5.5, -2.0], "area_angstrom2": 91.0, "formula": "Al30As52Ga24Mo26Ni84", "electron_barrier_eV": 0.82, "hole_barrier_eV": 0.92, "interface_energy_J_per_m2": 0.93, "rough_electron_barriers_at_the_semiconductors_upper_and_lower_faces_from_the_field_in_its_middle_eV": [0.76, 0.88], "k_mesh": [4, 2, 1], "largest_force_eV_per_angstrom": 0.081, "relaxation_settled": true, "thickest_mixed_layer_angstrom": 2.3, "contact_atoms": 110, "contact_atoms_over_3.6_angstrom_from_the_semiconductors": 66, "structure_from_the_learned_potential": {"lattice_angstrom": [[4.015, 5.667, 0.0], [-12.044, 5.667, 0.0], [-1.936, 2.649, 40.546]], "species": ["Mo", "Ni", "Ni", "Ni", "Ni", "Ni", "Ni", "Mo", "Ni", "Ni", "Ni", "Mo", "Mo", "Ni", "Ni", "Ni", "Al", "Mo", "Ni", "Ni", "Ni", "Ni", "Ni", "Ni", "Ni", "Mo", "Ni", "Ni", "Mo", "Al", "Ni", "Ni", "Al", "Al", "As", "Al", "As", "As", "As", "Ni", "As", "As", "As", "Ga", "Ga", "As", "Ga", "Ga", "Al", "Al", "Al", "Al", "As", "As", "As", "As", "Ga", "As", "Ga", "As", "Ga", "As", "Ga", "As", "Al", "Al", "Al", "Al", "As", "As", "As", "As", "Ga", "As", "Ga", "As", "Ga", "As", "Ga", "As", "Al", "Al", "Al", "Al", "As", "As", "As", "As", "Ga", "As", "Ga", "As", "Ga", "As", "Ga", "As", "Al", "Al", "Al", "Al", "As", "As", "As", "As", "Ga", "As", "Ga", "As", "Ga", "As", "Ga", "As", "As", "As", "As", "As", "Al", "Al", "Al", "Al", "Ga", "Ga", "Ga", "As", "Ga", "As", "As", "As", "As", "As", "As", "Al", "Al", "As", "Al", "Al", "Mo", "Ni", "Ni", "Ni", "Ni", "Mo", "Ni", "Ni", "Mo", "Ni", "Ni", "Ni", "Ni", "Ni", "Ni", "Al", "Ni", "Ni", "Mo", "Ni", "Ni", "Ni", "Mo", "Mo", "Ni", "Ni", "Ni", "Mo", "Ni", "Ni", "Ni", "Ni", "Ni", "Ni", "Ni", "Ni", "Ni", "Ni", "Ni", "Ni", "Ni", "Ni", "Ni", "Ni", "Mo", "Mo", "Mo", "Mo", "Ni", "Ni", "Ni", "Ni", "Ni", "Ni", "Ni", "Ni", "Mo", "Mo", "Mo", "Mo", "Ni", "Ni", "Ni", "Ni", "Ni", "Ni", "Ni", "Ni", "Ni", "Ni", "Ni", "Ni", "Ni", "Ni", "Ni", "Ni", "Mo", "Mo", "Mo", "Mo"], "cartesian_positions_angstrom": [[-7.908, 6.367, -16.142], [0.644, 4.26, -16.157], [-4.333, 2.908, -16.173], [-2.618, 1.021, -16.21], [-9.636, 8.169, -16.118], [-1.115, 6.002, -16.149], [-10.4, 5.694, -16.105], [-1.822, 3.531, -16.161], [-0.096, 1.723, -16.184], [-3.587, 5.34, -16.086], [-5.352, 7.155, -16.069], [-2.809, 7.826, -16.028], [-8.889, 10.63, -16.086], [-6.063, 4.665, -16.051], [-8.596, 3.917, -16.044], [-7.106, 8.888, -16.038], [-0.036, 7.104, -14.216], [0.8, 2.806, -14.14], [-9.429, 6.788, -14.031], [-1.585, 2.024, -14.265], [-2.483, 6.448, -14.048], [-5.662, 3.272, -14.046], [-3.206, 3.918, -14.105], [-7.423, 5.061, -14.068], [-0.849, 4.663, -14.053], [-4.872, 5.757, -14.008], [1.61, 5.326, -14.034], [-8.651, 9.207, -14.06], [-5.966, 10.092, -13.964], [-6.931, 7.476, -13.911], [-11.878, 6.02, -13.964], [-4.243, 8.197, -13.901], [-2.501, 7.983, -12.131], [-9.634, 8.269, -12.048], [-7.762, 10.12, -12.081], [-1.898, 3.078, -12.237], [0.409, 4.371, -12.075], [-4.377, 4.154, -12.055], [-8.212, 4.251, -12.038], [-6.038, 8.479, -11.975], [-6.066, 7.118, -10.132], [-2.074, 6.91, -10.022], [-1.961, 1.614, -10.152], [0.11, 5.753, -10.016], [-4.168, 5.594, -9.978], [-9.934, 7.103, -9.952], [-7.985, 5.635, -9.935], [-8.013, 11.501, -10.009], [-6.05, 8.457, -8.068], [-2.03, 8.433, -8.047], [-1.988, 2.861, -8.033], [-9.994, 8.551, -7.986], [-4.052, 4.176, -8.002], [0.036, 4.271, -8.046], [-8.008, 9.964, -8.068], [-8.037, 4.17, -8.0], [-8.029, 5.667, -6.022], [-6.022, 7.089, -6.022], [-4.015, 5.667, -6.022], [-2.007, 7.089, -6.022], [4.015, 5.667, -6.022], [-10.037, 7.089, -6.022], [0.0, 5.667, -6.022], [-2.007, 1.422, -6.022], [-6.022, 8.5, -4.015], [-6.022, 2.833, -4.015], [2.007, 2.833, -4.015], [-2.007, 2.833, -4.015], [-8.029, 4.245, -4.015], [-4.015, 4.245, -4.015], [-8.029, 9.911, -4.015], [0.0, 4.245, -4.015], [-8.029, 5.667, -2.007], [-6.022, 7.089, -2.007], [-4.015, 5.667, -2.007], [-2.007, 7.089, -2.007], [4.015, 5.667, -2.007], [-10.037, 7.089, -2.007], [0.0, 5.667, -2.007], [-2.007, 1.422, -2.007], [-6.022, 8.5, 0.0], [-6.022, 2.833, 0.0], [-10.037, 8.5, 0.0], [-2.007, 2.833, 0.0], [-8.029, 4.245, 0.0], [-4.015, 4.245, 0.0], [-8.029, 9.911, 0.0], [0.0, 4.245, 0.0], [-8.029, 5.667, 2.007], [-6.022, 7.089, 2.007], [-4.015, 5.667, 2.007], [-2.007, 7.089, 2.007], [4.015, 5.667, 2.007], [-10.037, 7.089, 2.007], [0.0, 5.667, 2.007], [-2.007, 1.422, 2.007], [-6.022, 8.5, 4.015], [-6.022, 2.833, 4.015], [-10.037, 8.5, 4.015], [-2.007, 2.833, 4.015], [-8.029, 4.245, 4.015], [-4.015, 4.245, 4.015], [-8.029, 9.911, 4.015], [0.0, 4.245, 4.015], [-8.029, 5.667, 6.022], [-6.022, 7.089, 6.022], [-4.015, 5.667, 6.022], [-2.007, 7.089, 6.022], [4.015, 5.667, 6.022], [-10.037, 7.089, 6.022], [0.0, 5.667, 6.022], [-2.007, 1.422, 6.022], [-0.024, 4.129, 7.97], [-4.037, 4.203, 8.014], [-7.996, 9.968, 8.056], [-8.027, 4.302, 8.094], [-9.983, 8.519, 8.024], [-6.008, 8.544, 8.009], [-2.043, 8.51, 8.008], [-2.056, 2.771, 8.041], [-0.068, 5.482, 9.962], [-7.948, 11.465, 10.031], [-4.082, 5.627, 9.984], [-2.031, 6.963, 9.93], [-8.025, 5.812, 10.069], [-2.1, 1.27, 10.015], [-5.97, 7.155, 10.046], [-9.992, 7.28, 10.143], [-4.21, 4.247, 12.06], [-7.716, 10.132, 12.065], [-0.356, 4.107, 12.098], [-5.767, 8.448, 12.121], [-1.755, 7.871, 12.126], [-7.838, 4.478, 12.207], [-2.501, 2.289, 12.166], [-9.901, 8.675, 12.259], [-6.023, 4.171, 13.993], [-6.324, 10.74, 14.092], [-5.335, 6.611, 14.03], [-0.158, 8.029, 14.02], [1.575, 6.27, 14.069], [0.044, 1.195, 14.15], [-4.537, 8.972, 14.134], [-7.868, 5.865, 14.086], [-0.928, 5.615, 14.089], [0.82, 3.747, 14.14], [-8.818, 10.079, 14.136], [-1.6, 3.095, 14.119], [-3.386, 4.85, 14.122], [-2.665, 7.325, 14.174], [-9.615, 7.508, 14.266], [-7.14, 8.245, 14.381], [2.987, 5.842, 16.142], [-6.31, 5.519, 16.114], [-2.756, 1.975, 16.11], [0.487, 5.16, 16.127], [-4.527, 3.746, 16.101], [-1.994, 4.47, 16.116], [-3.805, 6.223, 16.112], [-8.823, 4.759, 16.166], [-3.03, 8.712, 16.14], [-10.629, 6.49, 16.212], [-0.247, 2.654, 16.17], [-9.794, 9.008, 16.197], [-5.52, 7.981, 16.21], [-7.328, 9.768, 16.246], [-1.246, 6.98, 16.196], [-8.125, 7.185, 16.252], [-8.774, 10.141, 18.263], [-1.728, 3.068, 18.2], [-2.743, 7.312, 18.2], [-7.759, 5.864, 18.257], [1.527, 6.229, 18.201], [-3.485, 4.816, 18.179], [-4.497, 9.05, 18.244], [-9.532, 7.614, 18.279], [0.762, 3.764, 18.231], [-0.215, 8.033, 18.204], [-5.276, 6.589, 18.222], [-6.265, 10.828, 18.276], [-0.004, 1.293, 18.267], [-0.988, 5.56, 18.21], [-6.001, 4.132, 18.19], [-7.027, 8.366, 18.257], [2.983, 5.847, 20.323], [-2.031, 4.426, 20.265], [-3.036, 8.685, 20.273], [-8.048, 7.265, 20.333], [0.497, 5.146, 20.286], [-4.53, 3.728, 20.261], [-5.531, 7.982, 20.31], [-10.557, 6.554, 20.335], [-9.795, 9.022, 20.324], [-2.769, 1.936, 20.277], [-3.774, 6.19, 20.262], [-8.793, 4.774, 20.331], [-7.3, 9.768, 20.335], [-0.27, 2.682, 20.313], [-1.276, 6.938, 20.266], [-6.294, 5.519, 20.286], [-8.754, 10.156, 22.405], [-1.746, 3.026, 22.338], [-2.738, 7.309, 22.325], [-7.758, 5.902, 22.399], [1.527, 6.214, 22.38], [-3.499, 4.785, 22.312], [-4.496, 9.064, 22.393], [-9.514, 7.638, 22.395], [0.744, 3.765, 22.364], [-0.244, 7.989, 22.324], [-5.253, 6.603, 22.346], [-6.242, 10.854, 22.416], [0.016, 1.289, 22.413], [-1.001, 5.538, 22.329], [-6.022, 4.13, 22.344], [-7.012, 8.4, 22.408]]}, "structure_relaxed_in_r2scan": {"lattice_angstrom": [[4.015, 5.667, 0.0], [-12.044, 5.667, 0.0], [-1.946, 2.639, 40.542]], "species": ["Mo", "Ni", "Ni", "Ni", "Ni", "Ni", "Ni", "Mo", "Ni", "Ni", "Ni", "Mo", "Mo", "Ni", "Ni", "Ni", "Al", "Mo", "Ni", "Ni", "Ni", "Ni", "Ni", "Ni", "Ni", "Mo", "Ni", "Ni", "Mo", "Al", "Ni", "Ni", "Al", "Al", "As", "Al", "As", "As", "As", "Ni", "As", "As", "As", "Ga", "Ga", "As", "Ga", "Ga", "Al", "Al", "Al", "Al", "As", "As", "As", "As", "Ga", "As", "Ga", "As", "Ga", "As", "Ga", "As", "Al", "Al", "Al", "Al", "As", "As", "As", "As", "Ga", "As", "Ga", "As", "Ga", "As", "Ga", "As", "Al", "Al", "Al", "Al", "As", "As", "As", "As", "Ga", "As", "Ga", "As", "Ga", "As", "Ga", "As", "Al", "Al", "Al", "Al", "As", "As", "As", "As", "Ga", "As", "Ga", "As", "Ga", "As", "Ga", "As", "As", "As", "As", "As", "Al", "Al", "Al", "Al", "Ga", "Ga", "Ga", "As", "Ga", "As", "As", "As", "As", "As", "As", "Al", "Al", "As", "Al", "Al", "Mo", "Ni", "Ni", "Ni", "Ni", "Mo", "Ni", "Ni", "Mo", "Ni", "Ni", "Ni", "Ni", "Ni", "Ni", "Al", "Ni", "Ni", "Mo", "Ni", "Ni", "Ni", "Mo", "Mo", "Ni", "Ni", "Ni", "Mo", "Ni", "Ni", "Ni", "Ni", "Ni", "Ni", "Ni", "Ni", "Ni", "Ni", "Ni", "Ni", "Ni", "Ni", "Ni", "Ni", "Mo", "Mo", "Mo", "Mo", "Ni", "Ni", "Ni", "Ni", "Ni", "Ni", "Ni", "Ni", "Mo", "Mo", "Mo", "Mo", "Ni", "Ni", "Ni", "Ni", "Ni", "Ni", "Ni", "Ni", "Ni", "Ni", "Ni", "Ni", "Ni", "Ni", "Ni", "Ni", "Mo", "Mo", "Mo", "Mo"], "cartesian_positions_angstrom": [[-7.899, 6.386, -16.171], [0.64, 4.274, -16.157], [-4.332, 2.922, -16.163], [-2.616, 1.049, -16.204], [-9.638, 8.166, -16.112], [-1.103, 6.033, -16.143], [-10.419, 5.703, -16.105], [-1.816, 3.539, -16.175], [-0.086, 1.741, -16.18], [-3.576, 5.365, -16.061], [-5.343, 7.161, -16.053], [-2.812, 7.847, -16.045], [-8.884, 10.634, -16.105], [-6.039, 4.69, -16.04], [-8.614, 3.937, -16.023], [-7.102, 8.888, -16.018], [-0.019, 7.121, -14.211], [0.792, 2.793, -14.164], [-9.427, 6.777, -14.026], [-1.583, 2.018, -14.234], [-2.444, 6.458, -14.023], [-5.676, 3.277, -14.049], [-3.182, 3.94, -14.089], [-7.406, 5.093, -14.058], [-0.82, 4.666, -14.098], [-4.865, 5.788, -14.009], [1.609, 5.321, -14.07], [-8.675, 9.212, -14.057], [-5.959, 10.089, -13.949], [-6.929, 7.496, -13.908], [-11.89, 5.988, -13.982], [-4.219, 8.185, -13.908], [-2.502, 7.994, -12.114], [-9.684, 8.272, -12.042], [-7.784, 10.07, -12.083], [-1.86, 3.1, -12.215], [0.367, 4.343, -12.041], [-4.39, 4.154, -12.072], [-8.177, 4.248, -12.039], [-6.02, 8.506, -11.947], [-6.068, 7.123, -10.118], [-2.077, 6.909, -10.004], [-1.981, 1.614, -10.155], [0.103, 5.748, -10.017], [-4.172, 5.596, -9.986], [-9.96, 7.093, -9.947], [-7.998, 5.642, -9.943], [-8.038, 11.485, -10.029], [-6.057, 8.462, -8.068], [-2.041, 8.439, -8.05], [-1.991, 2.858, -8.041], [-10.008, 8.547, -7.993], [-4.055, 4.182, -7.998], [0.027, 4.279, -8.035], [-8.017, 9.967, -8.063], [-8.045, 4.186, -7.994], [-8.029, 5.667, -6.022], [-6.022, 7.089, -6.022], [-4.015, 5.667, -6.022], [-2.007, 7.089, -6.022], [4.015, 5.667, -6.022], [-10.037, 7.089, -6.022], [0.0, 5.667, -6.022], [-2.007, 1.422, -6.022], [-6.022, 8.5, -4.015], [-6.022, 2.833, -4.015], [2.007, 2.833, -4.015], [-2.007, 2.833, -4.015], [-8.029, 4.245, -4.015], [-4.015, 4.245, -4.015], [-8.029, 9.911, -4.015], [0.0, 4.245, -4.015], [-8.029, 5.667, -2.007], [-6.022, 7.089, -2.007], [-4.015, 5.667, -2.007], [-2.007, 7.089, -2.007], [4.015, 5.667, -2.007], [-10.037, 7.089, -2.007], [0.0, 5.667, -2.007], [-2.007, 1.422, -2.007], [-6.022, 8.5, 0.0], [-6.022, 2.833, 0.0], [-10.037, 8.5, 0.0], [-2.007, 2.833, 0.0], [-8.029, 4.245, 0.0], [-4.015, 4.245, 0.0], [-8.029, 9.911, 0.0], [0.0, 4.245, 0.0], [-8.029, 5.667, 2.007], [-6.022, 7.089, 2.007], [-4.015, 5.667, 2.007], [-2.007, 7.089, 2.007], [4.015, 5.667, 2.007], [-10.037, 7.089, 2.007], [0.0, 5.667, 2.007], [-2.007, 1.422, 2.007], [-6.022, 8.5, 4.015], [-6.022, 2.833, 4.015], [-10.037, 8.5, 4.015], [-2.007, 2.833, 4.015], [-8.029, 4.245, 4.015], [-4.015, 4.245, 4.015], [-8.029, 9.911, 4.015], [0.0, 4.245, 4.015], [-8.029, 5.667, 6.022], [-6.022, 7.089, 6.022], [-4.015, 5.667, 6.022], [-2.007, 7.089, 6.022], [4.015, 5.667, 6.022], [-10.037, 7.089, 6.022], [0.0, 5.667, 6.022], [-2.007, 1.422, 6.022], [-0.035, 4.137, 7.973], [-4.036, 4.214, 8.003], [-8.0, 9.98, 8.054], [-8.028, 4.306, 8.084], [-9.988, 8.523, 8.034], [-6.012, 8.548, 8.013], [-2.038, 8.508, 8.018], [-2.067, 2.763, 8.057], [-0.072, 5.475, 9.988], [-7.945, 11.461, 10.05], [-4.09, 5.631, 9.989], [-2.034, 6.965, 9.928], [-8.03, 5.812, 10.076], [-2.098, 1.259, 10.022], [-5.981, 7.156, 10.022], [-9.993, 7.29, 10.143], [-4.165, 4.222, 11.997], [-7.697, 10.128, 12.08], [-0.38, 4.072, 12.117], [-5.763, 8.415, 12.118], [-1.864, 8.025, 12.074], [-7.858, 4.417, 12.17], [-2.522, 2.322, 12.16], [-9.871, 8.7, 12.248], [-5.994, 4.227, 14.015], [-6.313, 10.734, 14.103], [-5.31, 6.634, 14.022], [-0.204, 7.99, 14.05], [1.575, 6.271, 14.041], [0.074, 1.203, 14.15], [-4.523, 8.997, 14.153], [-7.849, 5.853, 14.068], [-0.951, 5.619, 14.1], [0.832, 3.728, 14.131], [-8.833, 10.071, 14.142], [-1.631, 3.065, 14.142], [-3.401, 4.869, 14.093], [-2.642, 7.326, 14.152], [-9.585, 7.494, 14.228], [-7.124, 8.253, 14.377], [2.992, 5.854, 16.126], [-6.312, 5.533, 16.098], [-2.774, 1.959, 16.115], [0.47, 5.159, 16.104], [-4.531, 3.755, 16.093], [-1.996, 4.476, 16.108], [-3.799, 6.232, 16.116], [-8.804, 4.77, 16.169], [-3.0, 8.73, 16.132], [-10.617, 6.506, 16.2], [-0.264, 2.65, 16.169], [-9.805, 9.008, 16.201], [-5.512, 7.994, 16.216], [-7.328, 9.772, 16.237], [-1.255, 6.979, 16.208], [-8.106, 7.207, 16.246], [-8.781, 10.132, 18.247], [-1.746, 3.054, 18.192], [-2.757, 7.302, 18.198], [-7.77, 5.859, 18.253], [1.537, 6.211, 18.203], [-3.476, 4.81, 18.171], [-4.478, 9.05, 18.241], [-9.52, 7.608, 18.288], [0.774, 3.757, 18.22], [-0.198, 8.028, 18.201], [-5.266, 6.581, 18.219], [-6.252, 10.822, 18.264], [0.007, 1.29, 18.25], [-0.982, 5.556, 18.212], [-5.996, 4.135, 18.199], [-7.021, 8.368, 18.26], [3.01, 5.86, 20.31], [-2.017, 4.433, 20.263], [-3.013, 8.696, 20.276], [-8.031, 7.275, 20.334], [0.475, 5.145, 20.28], [-4.54, 3.73, 20.264], [-5.538, 7.986, 20.305], [-10.566, 6.559, 20.331], [-9.798, 9.03, 20.32], [-2.773, 1.932, 20.276], [-3.779, 6.19, 20.258], [-8.795, 4.777, 20.329], [-7.308, 9.776, 20.329], [-0.283, 2.682, 20.303], [-1.289, 6.94, 20.26], [-6.303, 5.527, 20.288], [-8.76, 10.148, 22.395], [-1.756, 3.019, 22.338], [-2.759, 7.297, 22.327], [-7.767, 5.895, 22.397], [1.54, 6.2, 22.37], [-3.486, 4.779, 22.303], [-4.488, 9.058, 22.385], [-9.498, 7.636, 22.398], [0.751, 3.75, 22.354], [-0.23, 7.98, 22.324], [-5.241, 6.602, 22.352], [-6.229, 10.851, 22.422], [0.019, 1.288, 22.405], [-0.995, 5.539, 22.323], [-6.017, 4.131, 22.342], [-6.999, 8.403, 22.397]]}}], "notes_on_the_results": {"notes": ["the chemical potentials given are in the middle of the range that the two crystals allow; the search could add or remove atoms at those, as if from a reservoir, and the interface energy includes what that gained; had the two crystals been their only source, with pure elements left over, the same cells would give about 1.3 J/m², or less if those elements reacted in turn", "in 1 of its 3 cells the two crystals have mixed, so the interface isn't abrupt: the barrier there is that of the mixed layer found, and not of the contact's own crystal and face, and the interface energy includes the heat of that reaction, as far as this thin cell and short search let it go"]}, "run_times": ["structure search with the learned potential PET-MAD, 6 runs (215 to 273 atoms): 1,045 to 1,586 s each on 16 vCPUs (AMD EPYC).", "r²SCAN relaxation in our DFT code, 3 runs (216 to 266 atoms): 358 to 1,277 s each on 60 vCPUs (AMD EPYC).", "r²SCAN single point in our DFT code (217 atoms): 412 s on 60 vCPUs (AMD EPYC).", "r²SCAN single point in our DFT code, 2 runs (216 to 266 atoms): 310 to 338 s each on 60 vCPUs (AMD EPYC)."]}